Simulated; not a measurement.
{"molecule": "SeH(OMe)", "what": "The cross section and rate for the ionisation of hydrido(methoxo)selenium by electrons, with its polarisability, in the gas", "formula": "CH4OSe", "ligands": {"OMe": "methoxo"}, "about": "Each species is calculated as one molecule in vacuum, in its lowest form found. Molecules are chosen to fill series, and some have never been made.", "series": ["The ions of MH(OMe), in the gas", "The ions of Se(OMe)X, in the gas", "The ions of SeHX, in the gas", "The ions of SeH₂₋ₙ(OMe)ₙ, in the gas"], "method": {"structure": "The lowest form found of the neutral, a singlet, from starts that the learned potential OrbMol-v2 proposed. It was relaxed in ωB97X-D3(BJ), in PySCF.", "cross_section": "The binary-encounter-Bethe (BEB) model of Kim and Rudd (Phys. Rev. A 50, 3954), a formula with no fitted constant, on the binding and kinetic energies of Hartree–Fock orbitals from PySCF 2.15.1. Those are in def2-TZVP. The level with the largest share (94%) of the orbital that ωB97X-D3(BJ)'s ion lacks is moved to ωB97M-V's vertical ionisation energy, as is any that lies above that, and the others keep Hartree–Fock's energies, which are often too deep. The rates depend strongly on those levels, so they're rougher than the peak. It's the total over all the ions that a collision gives, but leaves out excitation followed by autoionisation. Orbitals of like energies are listed together. Atoms beyond Ne have that basis uncontracted, and SBKJC core potentials, after Huo and Kim (Chem. Phys. Lett. 319, 576). Ionisation from those cores is left out.", "on_G₀W₀'s_levels": "The same sum, on ωB97X-D3(BJ)'s orbitals in that basis, with their binding energies from PySCF's G₀W₀ (density-fitted, by analytic continuation), and with no level moved. Each estimates a band of the photoelectron spectrum, without spin–orbit coupling, though beyond about 20 eV a real band often breaks up into satellites. Levels that DFT puts deeper than 40 eV only keep DFT's energies, and are marked so. A level's make-up is Löwdin's, in the free atoms' orbitals.", "dipole_and_polarisability": "ωB97M-V without its VV10 term, in PySCF, with all electrons in x2c-TZVPPall and diffuse functions. The polarisability is the electronic part alone, from the dipole in small static fields."}, "checks_against_measurements": ["On 13 measured peak cross sections of main-group molecules (etchants, CO2 and halides of Si, Ga, Ge and Sn), BEB on Hartree–Fock's levels is off by a mean of 1.54 Å² (20.6%), and it misses the limits that were set beforehand (20% in values, 50% in their differences, and 85% of those with the right sign). Its mean signed error is -9.8%, and its largest is 3.71 Å². Its differences between related molecules are 38% off, and 10 of the 11 that are clearly not zero have the right sign. On those 13, BEB on G₀W₀'s levels is off by 22.7%, and misses the limits too. On 7 more (alcohols, oxides of nitrogen and C2H2), which are too few to judge, the two are off by 12.5% and 20.6%, or 16.1% and 19.5% with a rough value for SiMe4.", "The rates, and the cross sections away from the peak, aren't checked.", "On 240 measured photoelectron bands up to 20 eV, of 50 small closed-shell molecules with no metal (matched in order), G₀W₀ is off by a mean of 0.24 eV (1.6%) and at most 1.0 eV, which passes the limit of 3% that was set beforehand. On 58 measured first bands of closed shells, many with heavy atoms, G₀W₀ is off by a mean of 0.15 eV (1.3%) and at most 0.5 eV, which passes the limit of 3% that was set beforehand. Radicals' aren't checked.", "On 16 measured polarisabilities (of hydrides, halides, three metallocenes and OsO4), ωB97M-V is off by a mean of 0.31 Å³ (3.6%), which passes the limit of 6% that was set beforehand, as do its trends. It had no case like this one, so this counts as unchecked."], "vertical_ionisation_energy_eV": {"ωB97M-V": 9.22, "PBE0-D3(BJ)": 9.16, "r²SCAN-D4": 9.11, "B2GP-PLYP-D3(BJ)": 9.18, "CCSD(T)": 9.26}, "Hartree–Fock_orbitals_[binding_eV,kinetic_eV,electrons]": [[9.5, 20.2, 2, "moved to the ionisation energy"], [12.0, 42.7, 2], [13.1, 43.7, 2], [14.2, 28.3, 2], [16.8, 45.9, 2], [17.2, 32.8, 2], [17.6, 34.9, 2], [23.9, 32.2, 2], [26.2, 28.9, 2], [37.0, 66.6, 2], [306.9, 436.0, 2], [560.0, 794.5, 2]], "BEB_cross_section_Å²": {"10 eV": 0.161, "12 eV": 0.583, "15 eV": 1.49, "20 eV": 3.26, "30 eV": 5.89, "50 eV": 8.07, "70 eV": 8.52, "100 eV": 8.28, "200 eV": 6.55, "500 eV": 3.84, "1000 eV": 2.32}, "its_peak": {"eV": 73, "Å²": 8.53}, "BEB_rate_coefficient_for_Maxwellian_electrons_m³_per_s": {"kT = 2 eV": {"value": 3e-16, "with_the_methods'_highest_and_lowest_ionisation_energies": [2.9e-16, 3.2e-16]}, "kT = 3 eV": {"value": 2.1e-15, "with_the_methods'_highest_and_lowest_ionisation_energies": [2.1e-15, 2.2e-15]}, "kT = 5 eV": {"value": 1.2e-14, "with_the_methods'_highest_and_lowest_ionisation_energies": [1.2e-14, 1.3e-14]}, "kT = 10 eV": {"value": 6.1e-14, "with_the_methods'_highest_and_lowest_ionisation_energies": [6.1e-14, 6.2e-14]}}, "on_G₀W₀'s_levels": {"G₀W₀_levels_[binding_eV,kinetic_eV,electrons,make-up]": [[9.2, 22.7, 2, "89% Se 4p"], [10.9, 51.2, 2, "62% O 2p"], [12.3, 44.6, 2, "44% O 2p"], [13.5, 25.2, 2, "40% Se 4p, 27% H 1s"], [15.6, 42.7, 2, "42% O 2p, 32% C 2p"], [16.0, 32.5, 2, "43% C 2p, 24% O 2p"], [16.4, 34.5, 2, "31% O 2p, 28% C 2p"], [21.5, 37.5, 2, "30% H 1s, 22% C 2s"], [23.4, 26.1, 2, "45% Se 4s"], [31.5, 65.7, 2, "64% O 2s"], [280.8, 435.6, 2, "99% C 1s", "DFT's"], [523.6, 793.9, 2, "100% O 1s", "DFT's"]], "BEB_cross_section_Å²": {"10 eV": 0.151, "12 eV": 0.638, "15 eV": 1.68, "20 eV": 3.71, "30 eV": 6.62, "50 eV": 8.93, "70 eV": 9.38, "100 eV": 9.07, "200 eV": 7.14, "500 eV": 4.16, "1000 eV": 2.52}, "its_peak": {"eV": 72, "Å²": 9.38}, "BEB_rate_coefficient_for_Maxwellian_electrons_m³_per_s": {"kT = 2 eV": 3.2e-16, "kT = 3 eV": 2.3e-15, "kT = 5 eV": 1.4e-14, "kT = 10 eV": 6.8e-14}, "agreement": "Its first level, at 9.23 eV, is within 1% of ωB97M-V's vertical ionisation energy. Its peak is 10% above that on Hartree–Fock's levels, and its rate at kT = 3 eV is 11% above theirs."}, "in_ωB97M-V": {"dipole_moment_D": 1.43, "mean_polarisability_Å³": 7.09}, "atoms_in_ωB97X-D3(BJ)_Å": "Se 0.000 0.000 0.000; H -1.087 -0.847 0.524; C -0.289 -1.137 -2.439; O -0.575 0.041 -1.694; H -0.854 -1.993 -2.053; H 0.780 -1.375 -2.418; H -0.599 -0.933 -3.466", "run_times": ["ωB97X-D3(BJ) relaxations of a neutral species, with its vibrations, and its single points in four functionals and with spin–orbit coupling, and its ions at that structure, its Hartree–Fock orbitals and its dipole in small fields, in PySCF (7 atoms): 169 s on 4 vCPUs (AMD EPYC).", "ωB97X-D3(BJ) single points of a neutral and its cation, with the neutral's Hartree–Fock orbitals and G0W0 levels, in PySCF (7 atoms): 33 s on 4 vCPUs (AMD EPYC)."]}